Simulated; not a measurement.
{"material": "amorphous SiO₂/largely crystalline HfO₂ with an oxide layer of 75% Ge and 25% Ta", "family": "dipole layers between amorphous silica and largely crystalline hafnia", "design": {"dopant": "Ta", "codopant": "Ge", "share": 75}, "added_cations_1e14_per_cm2": {"Ge": 5.44, "Ta": 1.81}, "method": "Learned potentials made this structure. NEP89 quenched the two films, and PET-MAD relaxed them, and then, with every mass set to 25 u, melted the middle of the stack at 5000 K, held it at 3200 K for 4.5 ps, cooled it to 1400 K in 9 ps and then to 100 K, and relaxed it. r²SCAN at 500 eV (PAW, Γ point, dipole correction) then relaxed it for up to 12 steps, towards 0.12 eV/Å. Atoms tagged 0 stayed where the potentials put them, and those tagged 2 moved as one body. The undoped stacks' and crystalline oxides' values were calculated beforehand in the DFT code, with the same PAW files. A threshold shift is the vacuum step of a blank, which is the same stack with a layer of HfO₂, less this stack's.", "check_against_measurements": "This method missed its check: for six elements, differences between mean shifts were 0.32 V off, where 0.25 was allowed and predicting no change gives 0.44. That supports a large change's direction, and not its size. The other quantities are unchecked. No measured shift was compared for Ge.", "limits": "There is no silicon channel, gate metal or fixed charge, and the layer was put at the interface by hand. The potentials have no explicit long-range electrostatics. PET-MAD's energies favour large dipoles more than r²SCAN's do, so it probably exaggerates differences between layers. The slab's free faces can set its gap. The melt's height is fixed by an assumed volume for each oxide, which the added thickness mostly repeats.", "note": "This is one small glass. Its step scatters from glass to glass by 0.6 to 1.2 V, depending on the layer, so only the mean of many is a prediction. A state's shares are as the DFT code divides it among the atoms, and another division would give other shares.", "zero_of_the_shifts": "The blank only adds HfO₂ to HfO₂, which should shift nothing, yet its vacuum step lies 0.26 ± 0.05 V from that of the stack with no layer, for an unknown cause. So the zero of these shifts is unsure by about that much, and those from the blank were mostly more negative than the measured ones. This layer's mean shift is negative from the blank and positive from the stack with no layer, so the calculation doesn't show which way it moves a threshold.", "threshold_shift_of_all_cells_V": {"mean": -0.209, "standard_error": 0.072, "cells": 126, "mean_from_the_stack_with_no_layer": 0.06}, "r2SCAN": {"vacuum_step_hafnia_less_silica_eV": -1.381, "slab_gap_eV": 4.102, "highest_filled_state_shares": {"Si": 0.0, "O": 0.96, "Hf": 0.04, "Ta": 0.0, "Ge": 0.0}, "lowest_empty_state_shares": {"Si": 0.02, "O": 0.56, "Hf": 0.09, "Ta": 0.04, "Ge": 0.29}, "threshold_shift_V": -0.246, "largest_force_left_eV_per_angstrom": 0.098, "dopants": {"Ge": {"effective_coordination_number": 4.1, "oxygen_bond_angstrom": 1.767, "share_of_its_oxygens_on_Si": 0.45, "share_of_its_oxygens_on_Hf": 0.27}, "Ta": {"effective_coordination_number": 4.7, "oxygen_bond_angstrom": 1.918, "share_of_its_oxygens_on_Si": 0.3, "share_of_its_oxygens_on_Hf": 0.4}}, "Si_O_Si_bridges": 41, "oxygens_on_one_Si": 14, "O_O_bonds": 0}, "structure_from_the_learned_potentials": {"cell_angstrom": [10.5, 10.5, 29.0], "elements": "Si Si O O Si O O Si O Si Si Si O O O O Si Si O O O O Si O O O O O Si O Si O O O O O Si O Si O Si O O O O O O O O O Si O Si Si Si Si O Si O O O O O Si Si O O O O O O Si O O O O O O Hf O O O O O Hf O O Hf O Hf O O Hf O O O Hf Hf O Hf Hf O O Hf O O O O Hf Hf O Hf Hf Hf O O O O Hf O O O O O O O Hf O Hf Hf O O Hf O O O O Hf Hf Hf O Hf O O Ta O O O Ge Ge O Ge O O Ge O O O O O Ge O O Ta Ge O O O O", "tags": "1001111011100101110100101010010110101001110001111110100011100001001110101122122121122222211111211212222112122221212111122211111121222121212111221111111111111111111111111", "positions_angstrom": [[5.02, 5.405, 14.0], [10.06, 7.42, 6.197], [2.42, 7.739, 7.336], [3.614, 8.091, 9.611], [2.637, 1.155, 11.881], [0.915, 3.491, 9.451], [6.44, 4.234, 10.479], [6.4, 3.985, 6.744], [5.651, 10.042, 10.631], [4.941, 9.891, 12.092], [7.798, 1.528, 12.327], [7.18, 6.887, 5.891], [9.618, 8.591, 7.249], [4.084, 0.734, 12.451], [2.889, 2.609, 8.26], [0.387, 10.024, 10.144], [0.946, 3.29, 11.062], [7.62, 4.767, 9.496], [6.654, 5.325, 5.801], [0.766, 4.698, 11.85], [2.307, 5.9, 5.54], [6.117, 7.909, 5.16], [5.063, 4.879, 11.019], [0.992, 3.598, 6.734], [4.015, 4.281, 9.944], [8.722, 7.001, 5.331], [10.478, 6.741, 10.501], [6.251, 1.048, 8.308], [8.091, 9.01, 7.614], [5.155, 6.504, 10.954], [3.432, 8.661, 8.186], [2.589, 0.784, 10.311], [1.417, 0.334, 12.632], [0.709, 1.144, 8.181], [9.027, 4.428, 10.263], [4.889, 4.062, 7.313], [9.078, 5.983, 10.892], [2.571, 5.163, 8.014], [4.986, 8.916, 5.785], [2.62, 6.432, 11.24], [1.596, 0.191, 9.188], [0.83, 7.072, 12.972], [0.806, 8.001, 5.293], [0.138, 6.085, 6.958], [6.625, 2.439, 6.163], [6.574, 1.289, 13.408], [7.38, 1.373, 10.745], [8.936, 6.096, 12.518], [10.317, 2.15, 11.277], [7.821, 6.39, 9.891], [3.846, 7.434, 11.021], [2.778, 10.134, 8.179], [1.086, 6.278, 11.594], [1.266, 2.675, 8.069], [3.678, 4.028, 8.38], [6.469, 0.862, 6.683], [4.711, 4.601, 12.597], [6.106, 1.687, 14.932], [6.606, 5.206, 14.275], [7.447, 4.266, 7.943], [7.717, 10.283, 6.627], [4.834, 8.659, 7.392], [3.55, 8.438, 5.099], [6.769, 0.274, 9.682], [1.484, 5.181, 6.788], [7.299, 7.582, 7.377], [2.299, 2.738, 11.842], [7.791, 9.617, 9.116], [8.939, 0.325, 12.507], [5.354, 0.035, 5.758], [3.852, 8.687, 12.02], [2.321, 7.546, 5.721], [3.773, 9.672, 17.994], [5.959, 9.377, 13.271], [3.609, 4.314, 23.85], [6.054, 7.808, 23.898], [0.193, 9.865, 18.955], [6.374, 6.056, 22.086], [7.491, 0.808, 22.366], [2.364, 7.682, 20.115], [3.653, 6.053, 21.889], [7.57, 2.802, 18.217], [1.36, 9.028, 16.925], [8.908, 9.556, 21.889], [7.491, 4.307, 22.372], [8.862, 7.808, 23.846], [3.608, 0.809, 23.841], [2.242, 7.805, 22.367], [6.049, 0.804, 23.891], [1.133, 4.211, 18.572], [5.316, 1.127, 19.678], [7.137, 2.886, 15.356], [8.731, 9.499, 19.628], [7.594, 7.694, 20.168], [8.856, 0.81, 23.842], [1.072, 6.24, 15.42], [0.966, 7.845, 18.722], [10.156, 6.056, 23.475], [9.039, 7.633, 14.991], [2.242, 4.307, 22.372], [4.907, 9.554, 23.469], [6.373, 2.558, 22.083], [1.128, 9.557, 22.088], [6.309, 4.349, 18.574], [5.167, 6.004, 18.092], [6.053, 4.303, 23.901], [4.936, 4.317, 20.014], [8.901, 2.561, 21.889], [4.905, 6.055, 23.477], [2.239, 0.808, 22.37], [3.652, 2.564, 21.891], [9.053, 5.995, 19.759], [7.494, 7.806, 22.371], [3.852, 2.511, 19.834], [1.123, 6.056, 22.08], [8.486, 8.343, 17.759], [2.475, 5.914, 18.024], [4.942, 7.798, 19.836], [8.957, 2.558, 19.662], [8.86, 4.314, 23.847], [3.655, 9.554, 21.885], [1.122, 2.557, 22.08], [4.96, 2.774, 17.695], [3.553, 7.376, 16.24], [2.574, 2.683, 18.355], [10.153, 4.219, 19.973], [0.136, 0.474, 17.285], [7.983, 0.837, 20.342], [10.155, 9.556, 23.476], [3.785, 6.09, 19.691], [0.804, 7.804, 23.897], [0.798, 0.808, 23.899], [4.904, 2.557, 23.476], [7.657, 5.874, 18.253], [0.803, 4.304, 23.897], [7.655, 4.268, 20.23], [3.612, 7.807, 23.84], [4.358, 9.818, 19.868], [10.153, 2.557, 23.474], [6.474, 7.588, 18.407], [8.214, 3.066, 12.719], [6.64, 1.001, 18.015], [6.378, 9.555, 22.078], [8.902, 6.058, 21.889], [10.074, 6.334, 14.21], [4.019, 9.627, 15.157], [3.974, 4.936, 15.196], [9.452, 10.192, 15.814], [10.465, 0.442, 11.633], [3.072, 9.048, 16.521], [6.462, 9.62, 18.81], [7.845, 3.973, 14.177], [2.378, 4.402, 20.202], [6.587, 8.348, 15.974], [2.653, 5.822, 16.134], [6.353, 0.584, 16.102], [0.042, 6.054, 18.315], [10.49, 2.393, 18.228], [2.018, 4.044, 16.398], [10.03, 7.799, 20.073], [5.319, 8.512, 14.657], [2.017, 1.192, 16.352], [2.842, 0.745, 20.287], [3.251, 2.572, 16.492], [8.383, 8.846, 16.075], [9.333, 4.653, 14.773], [4.846, 7.01, 13.906], [8.661, 0.539, 18.09], [4.531, 2.14, 15.09]]}, "structure_after_r2SCAN": {"cell_angstrom": [10.5, 10.5, 29.0], "elements": "Si Si O O Si O O Si O Si Si Si O O O O Si Si O O O O Si O O O O O Si O Si O O O O O Si O Si O Si O O O O O O O O O Si O Si Si Si Si O Si O O O O O Si Si O O O O O O Si O O O O O O Hf O O O O O Hf O O Hf O Hf O O Hf O O O Hf Hf O Hf Hf O O Hf O O O O Hf Hf O Hf Hf Hf O O O O Hf O O O O O O O Hf O Hf Hf O O Hf O O O O Hf Hf Hf O Hf O O Ta O O O Ge Ge O Ge O O Ge O O O O O Ge O O Ta Ge O O O O", "tags": "1001111011100101110100101010010110101001110001111110100011100001001110101122122121122222211111211212222112122221212111122211111121222121212111221111111111111111111111111", "positions_angstrom": [[5.138, 5.139, 13.903], [10.06, 7.42, 6.197], [2.42, 7.739, 7.336], [3.636, 8.011, 9.578], [2.671, 1.052, 11.88], [0.973, 3.461, 9.494], [6.486, 4.104, 10.419], [6.4, 3.985, 6.744], [5.664, 9.985, 10.579], [4.982, 9.766, 12.039], [7.853, 1.36, 12.226], [7.18, 6.887, 5.891], [9.618, 8.591, 7.249], [4.112, 0.589, 12.408], [2.889, 2.609, 8.26], [0.426, 9.931, 10.092], [1.016, 3.194, 11.096], [7.663, 4.68, 9.483], [6.654, 5.325, 5.801], [0.826, 4.604, 11.908], [2.307, 5.9, 5.54], [6.117, 7.909, 5.16], [5.129, 4.758, 10.968], [0.992, 3.598, 6.734], [4.03, 4.213, 9.931], [8.722, 7.001, 5.331], [10.566, 6.578, 10.426], [6.251, 1.048, 8.308], [8.091, 9.01, 7.614], [5.209, 6.384, 10.898], [3.432, 8.661, 8.186], [2.568, 0.78, 10.295], [1.462, 0.2, 12.607], [0.709, 1.144, 8.181], [9.083, 4.291, 10.178], [4.889, 4.062, 7.313], [9.164, 5.833, 10.817], [2.571, 5.163, 8.014], [4.986, 8.916, 5.785], [2.686, 6.305, 11.211], [1.591, 0.174, 9.167], [0.835, 6.992, 12.912], [0.806, 8.001, 5.293], [0.138, 6.085, 6.958], [6.625, 2.439, 6.163], [6.603, 1.057, 13.236], [7.449, 1.303, 10.653], [9.005, 5.844, 12.432], [10.399, 2.037, 11.27], [7.885, 6.287, 9.882], [3.899, 7.315, 10.967], [2.778, 10.134, 8.179], [1.154, 6.186, 11.564], [1.266, 2.675, 8.069], [3.678, 4.028, 8.38], [6.469, 0.862, 6.683], [4.83, 4.357, 12.506], [6.119, 1.343, 14.772], [6.724, 4.994, 14.205], [7.447, 4.266, 7.943], [7.717, 10.283, 6.627], [4.834, 8.659, 7.392], [3.55, 8.438, 5.099], [6.774, 0.229, 9.642], [1.484, 5.181, 6.788], [7.299, 7.582, 7.377], [2.349, 2.642, 11.91], [7.804, 9.581, 9.108], [8.984, 0.158, 12.402], [5.354, 0.035, 5.758], [3.895, 8.56, 11.972], [2.321, 7.546, 5.721], [3.72, 9.25, 17.732], [6.013, 9.166, 13.169], [3.551, 3.664, 23.559], [5.996, 7.158, 23.607], [0.135, 9.248, 18.711], [6.316, 5.406, 21.794], [7.433, 0.159, 22.074], [2.318, 7.045, 19.821], [3.595, 5.403, 21.598], [7.532, 2.152, 17.965], [1.299, 8.451, 16.681], [8.85, 8.906, 21.598], [7.434, 3.658, 22.08], [8.804, 7.159, 23.555], [3.55, 0.159, 23.55], [2.185, 7.156, 22.076], [5.991, 0.154, 23.599], [1.082, 3.581, 18.3], [5.281, 0.481, 19.496], [7.063, 2.595, 15.26], [8.686, 8.863, 19.363], [7.542, 7.04, 19.879], [8.798, 0.161, 23.551], [1.238, 5.713, 15.179], [0.906, 7.243, 18.455], [10.098, 5.406, 23.184], [9.097, 7.079, 14.926], [2.185, 3.658, 22.081], [4.85, 8.904, 23.178], [6.315, 1.909, 21.792], [1.07, 8.907, 21.796], [6.272, 3.702, 18.304], [5.133, 5.348, 17.828], [5.995, 3.654, 23.61], [4.896, 3.673, 19.746], [8.844, 1.912, 21.598], [4.847, 5.405, 23.186], [2.181, 0.158, 22.079], [3.594, 1.914, 21.6], [9.009, 5.37, 19.462], [7.436, 7.156, 22.08], [3.808, 1.859, 19.55], [1.066, 5.406, 21.789], [8.473, 7.723, 17.531], [2.475, 5.228, 17.768], [4.884, 7.167, 19.521], [8.915, 1.923, 19.39], [8.802, 3.664, 23.556], [3.598, 8.904, 21.594], [1.064, 1.907, 21.789], [4.909, 2.084, 17.512], [3.573, 6.906, 16.184], [2.494, 2.045, 18.092], [10.11, 3.592, 19.684], [0.097, -0.135, 17.029], [7.91, 0.207, 20.047], [10.097, 8.906, 23.185], [3.76, 5.442, 19.42], [0.746, 7.154, 23.606], [0.741, 0.158, 23.608], [4.847, 1.907, 23.185], [7.62, 5.232, 17.958], [0.745, 3.654, 23.606], [7.614, 3.635, 19.948], [3.554, 7.157, 23.548], [4.316, 9.186, 19.603], [10.096, 1.907, 23.183], [6.426, 6.95, 18.112], [8.245, 2.873, 12.653], [6.578, 0.368, 17.806], [6.321, 8.905, 21.786], [8.844, 5.409, 21.598], [10.192, 5.917, 14.06], [3.954, 9.19, 14.956], [4.156, 4.581, 15.069], [9.426, 9.665, 15.529], [10.525, 0.32, 11.596], [3.011, 8.558, 16.294], [6.394, 8.972, 18.533], [7.878, 3.687, 14.149], [2.324, 3.759, 19.923], [6.586, 7.905, 15.755], [2.772, 5.292, 15.949], [6.388, 0.15, 15.832], [0.019, 5.433, 18.038], [10.432, 1.768, 17.951], [2.121, 3.431, 16.046], [9.991, 7.161, 19.811], [5.342, 8.213, 14.47], [1.941, 0.536, 16.066], [2.777, 0.112, 20.008], [3.183, 1.906, 16.257], [8.374, 8.338, 15.886], [9.426, 4.244, 14.678], [4.872, 6.72, 13.726], [8.603, -0.127, 17.819], [4.524, 1.697, 14.886]]}, "run_times": ["melt and quench of 2 cells with the learned potential PET-MAD, 64 runs (169 atoms): 2,138 to 6,758 s each on 4 vCPUs (AMD EPYC, Intel Xeon).", "r²SCAN relaxation, 127 runs (169 atoms): 109 to 902 s each on 16 vCPUs (AMD EPYC, Intel Xeon).", "HSE06 single point, 4 runs (169 atoms): 449 to 876 s each on 16 vCPUs (AMD EPYC, Intel Xeon)."]}